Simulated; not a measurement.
{"formula": "TcBr2", "space_group": "C2/m", "property": "Bader charges", "method": {"name": "r²SCAN+rVV10, with Bader's analysis of the density", "program": "our DFT code", "known_error": "In our tests on over 100 crystals, our DFT code's and VASP's mean charges of an element differed by 0.01 e in the median, and by about 0.3 e at most, in perchlorates, where our DFT code's match a calculation with all the electrons."}, "notes": ["A Bader charge is not an oxidation state: in a salt it's usually smaller, and in an alloy it also counts how the atoms share the space.", "Our own script averages the atoms' charges, and gives any maximum of the density on a bond between two like atoms of a non-metal or metalloid to those atoms."], "caution": "The crystal's structure or ground state is in some doubt; see the notes after the results.", "values": {"mean_charges_e": {"Tc": 0.83, "Br": -0.41}, "mean_basin_volumes_Å3": {"Tc": 17.0, "Br": 31.9}}, "structure": {"cell": {"a": 13.127, "b": 3.603, "c": 7.276, "beta": 110.21}, "sites": [["Tc", "4i", 0.014, 0, 0.152], ["Br", "4i", 0.3448, 0, 0.7115], ["Br", "4i", 0.3897, 0, 0.2018]], "relaxed_in": "r²SCAN+rVV10", "starting_structure": "a calculated one from the Alexandria database"}, "ground_state": {"method": "r²SCAN+rVV10", "program": "our DFT code", "energy_above_hull_meV_per_atom": 24, "magnetic_order": "none"}, "notes_on_the_results": {"notes": ["The remaining notes are on the crystal's structure and ground state.", "At its size, the gap in r²SCAN+rVV10 is typically 20 to 40% too narrow, by our tests, and can be under half the real one."]}, "run_times": {"this_property": ["Our DFT code, r²SCAN+rVV10 single point with Bader charges (6 atoms, 225 k-points): 38 s on 4 vCPUs (Intel Xeon)."]}}